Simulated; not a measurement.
{"series": "Capture at the levels of C_O–C_O in β-Ga₂O₃", "what_changes": "the charge", "about": "These values are gathered from the members' own records, and the series may have further members that aren't given here. A pair of members is compared in the methods that have both. The methods disagree on it if two put it in opposite orders, each by more than any stated margin, and it's otherwise too close to tell if one is within that margin. Signs are counted likewise. A percentage is null where the mean size is within the margin. Agreement between methods doesn't show that they're right.", "quantities": [{"quantity": "the level above the valence band, in eV", "methods_and_checks": ["DFT, in supercells of 120 to 224 sites, with the screened hybrid HSE06, r²SCAN with 1/ε∞ of exact exchange (DD-r²SCAN), the middle-range hybrid HISS and plain r²SCAN. Each has its own band edges and its own curves, along the line between the two charges' minima. A small v is a vacancy. HSE06's levels passed their lab check, missing 55 measured ones, mostly in Si, Ge and GaN, by 0.13 eV on average (10% of the gap), while HISS's and r²SCAN's failed it. HSE06's differences within a host missed by 0.14 eV, nearly their own mean size, its only three in oxides were about 0.4 eV too shallow, and no gate oxide or silicon nitride was checked."], "members": [{"member": "(+2/+1)", "note": "It lies on site 1 of O's 3 kinds (3 Ga at a mean 1.91 Å in the crystal) and site 1 of O's 3 kinds (3 Ga at a mean 1.91 Å in the crystal). Its own record has further notes. In C_O–C_O(+2), C has left its site.", "HSE06": 2.86, "DD-r²SCAN": 3.6, "HISS": 3.58, "r²SCAN": 1.93}, {"member": "(0/-1)", "note": "It lies on site 3 of O's 3 kinds (3 Ga at a mean 1.87 Å in the crystal) and site 3 of O's 3 kinds (3 Ga at a mean 1.87 Å in the crystal). 0 is never the stable charge. Its own record has further notes.", "HSE06": 2.86, "DD-r²SCAN": 3.54, "HISS": 3.43, "r²SCAN": 2.01}, {"member": "(-1/-2)", "note": "It lies on site 3 of O's 3 kinds (3 Ga at a mean 1.87 Å in the crystal) and site 3 of O's 3 kinds (3 Ga at a mean 1.87 Å in the crystal).", "HSE06": 3.48, "DD-r²SCAN": 4.26, "HISS": 4.09, "r²SCAN": 2.68}], "agreement": {"margin": 0.03, "all methods": {"on_each_member's_sign": {"agree": 3, "disagree": 0}}, "DD-r²SCAN against HSE06": {"on_each_member's_sign": {"agree": 3, "disagree": 0}, "on_each_pair's_order": {"disagree": 0}, "mean_difference": 0.733, "mean_absolute_difference_as_percent_of_the_mean_size": 23.9, "mean_absolute_difference_in_changes_between_members_as_percent_of_their_mean_size": 16.1}, "HISS against HSE06": {"on_each_member's_sign": {"agree": 3, "disagree": 0}, "on_each_pair's_order": {"disagree": 0}, "mean_difference": 0.633, "mean_absolute_difference_as_percent_of_the_mean_size": 20.7, "mean_absolute_difference_in_changes_between_members_as_percent_of_their_mean_size": 24.2}, "r²SCAN against HSE06": {"on_each_member's_sign": {"agree": 3, "disagree": 0}, "on_each_pair's_order": {"disagree": 0}, "mean_difference": -0.86, "mean_absolute_difference_as_percent_of_the_mean_size": 28.0, "mean_absolute_difference_in_changes_between_members_as_percent_of_their_mean_size": 21.0}}}, {"quantity": "the mean of the two charges' relaxation energies, in eV", "methods_and_checks": ["DFT, in supercells of 120 to 224 sites, with the screened hybrid HSE06, r²SCAN with 1/ε∞ of exact exchange (DD-r²SCAN), the middle-range hybrid HISS and plain r²SCAN. Each has its own band edges and its own curves, along the line between the two charges' minima. A small v is a vacancy. These missed their lab check: 20 in HSE06, mostly in GaN, were too large by 0.17 eV on average (53% of their mean), as an offset and not a factor, though changes within a host were good to 28%."], "members": [{"member": "(+2/+1)", "note": "It lies on site 1 of O's 3 kinds (3 Ga at a mean 1.91 Å in the crystal) and site 1 of O's 3 kinds (3 Ga at a mean 1.91 Å in the crystal). Its own record has further notes. In C_O–C_O(+2), C has left its site. r²SCAN's rests on an extended curve.", "HSE06": 1.41, "DD-r²SCAN": 1.51, "HISS": 1.58, "r²SCAN": 1.29}, {"member": "(0/-1)", "note": "It lies on site 3 of O's 3 kinds (3 Ga at a mean 1.87 Å in the crystal) and site 3 of O's 3 kinds (3 Ga at a mean 1.87 Å in the crystal). 0 is never the stable charge. Its own record has further notes.", "HSE06": 1.05, "DD-r²SCAN": 1.11, "HISS": 1.14, "r²SCAN": 0.96}, {"member": "(-1/-2)", "note": "It lies on site 3 of O's 3 kinds (3 Ga at a mean 1.87 Å in the crystal) and site 3 of O's 3 kinds (3 Ga at a mean 1.87 Å in the crystal).", "HSE06": 0.95, "HISS": 1.02, "r²SCAN": 0.89}]}, {"quantity": "the classical barrier to capturing an electron, in eV, where the level is in the gap and the curves give one under 2.5", "methods_and_checks": ["DFT, in supercells of 120 to 224 sites, with the screened hybrid HSE06, r²SCAN with 1/ε∞ of exact exchange (DD-r²SCAN), the middle-range hybrid HISS and plain r²SCAN. Each has its own band edges and its own curves, along the line between the two charges' minima. A small v is a vacancy. These missed their lab check: half of 16 in HSE06 were 0.12 to 2.3 eV where the measured activation energy is under 0.09, so a high one doesn't show that the real capture is slow."], "members": [{"member": "(+2/+1)", "note": "It lies on site 1 of O's 3 kinds (3 Ga at a mean 1.91 Å in the crystal) and site 1 of O's 3 kinds (3 Ga at a mean 1.91 Å in the crystal). Its own record has further notes. In C_O–C_O(+2), C has left its site. DD-r²SCAN's and r²SCAN's rest on an extended curve.", "HSE06": 0.01, "DD-r²SCAN": 0.04, "HISS": 0.01, "r²SCAN": 0.03}, {"member": "(0/-1)", "note": "It lies on site 3 of O's 3 kinds (3 Ga at a mean 1.87 Å in the crystal) and site 3 of O's 3 kinds (3 Ga at a mean 1.87 Å in the crystal). 0 is never the stable charge. Its own record has further notes.", "HSE06": 0.02, "r²SCAN": 0.0}, {"member": "(-1/-2)", "note": "It lies on site 3 of O's 3 kinds (3 Ga at a mean 1.87 Å in the crystal) and site 3 of O's 3 kinds (3 Ga at a mean 1.87 Å in the crystal).", "HSE06": 0.01, "DD-r²SCAN": 0.02, "HISS": 0.02, "r²SCAN": 0.09}]}, {"quantity": "the classical barrier to capturing a hole, in eV, where the level is in the gap and the curves give one under 2.5", "methods_and_checks": ["DFT, in supercells of 120 to 224 sites, with the screened hybrid HSE06, r²SCAN with 1/ε∞ of exact exchange (DD-r²SCAN), the middle-range hybrid HISS and plain r²SCAN. Each has its own band edges and its own curves, along the line between the two charges' minima. A small v is a vacancy. These missed their lab check: half of 16 in HSE06 were 0.12 to 2.3 eV where the measured activation energy is under 0.09, so a high one doesn't show that the real capture is slow."], "members": [{"member": "(+2/+1)", "note": "It lies on site 1 of O's 3 kinds (3 Ga at a mean 1.91 Å in the crystal) and site 1 of O's 3 kinds (3 Ga at a mean 1.91 Å in the crystal). Its own record has further notes. In C_O–C_O(+2), C has left its site."}, {"member": "(0/-1)", "note": "It lies on site 3 of O's 3 kinds (3 Ga at a mean 1.87 Å in the crystal) and site 3 of O's 3 kinds (3 Ga at a mean 1.87 Å in the crystal). 0 is never the stable charge. Its own record has further notes. DD-r²SCAN's, HISS's and r²SCAN's rest on an extended curve."}, {"member": "(-1/-2)", "note": "It lies on site 3 of O's 3 kinds (3 Ga at a mean 1.87 Å in the crystal) and site 3 of O's 3 kinds (3 Ga at a mean 1.87 Å in the crystal). HSE06's, HISS's and r²SCAN's rest on an extended curve."}]}]}